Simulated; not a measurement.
{"formula": "FeTe2", "space_group": "Pnnm", "property": "relaxed structure and ground state", "method": {"name": "OFR2", "program": "VASP 6.6.1", "in_general": "The crystal is relaxed with density functional theory in VASP, a plane-wave PAW code, using OFR2, a meta-GGA functional that takes the density's Laplacian in place of the orbitals' kinetic energy, with spin. DFT starts from a learned potential's guess (PET-MAD or PET-OMat) where that lies near the starting structure, and from the starting structure too where the guess goes far. A few collinear magnetic orders are tried wherever a moment survives, and the relaxation keeps the starting symmetry unless such an order lowers it. All this is at 0 K, for perfectly ordered crystals, without zero-point energy, spin–orbit coupling, a Hubbard U or long-range dispersion forces. VASP gives the energies, forces and stresses, and our own optimiser moves the atoms and the cell, with the stress corrected for the finite cutoff. In our tests 14 of 17 magnets with up to four atoms gave a result, for 4 to 38 core-hours each, and most larger ones hadn't after three hours on 16 CPUs. Its stress missed its energy's slope by enough to move the volumes of elemental H, Mn and Fe by 4 to 5%, and its forces on Zr were noisy by up to 0.08 eV/Å. Two elements that it doesn't take here converged in it to energies that seem too low by over 0.1 eV per atom, and a compound could do the same.", "caveats": ["Spin–orbit coupling, which is left out, may narrow or close this gap. In our tests on 257 tellurides, pooled over methods from PBE and r²SCAN to hybrids and G₀W₀, it took 0.2 eV off the gap in the median, and up to 0.6.", "In our tests this functional took one or more elements, which it isn't run on, to energies that seem too low by over 0.1 eV per atom. A compound could do the same."]}, "structure": {"cell": {"a": 5.205, "b": 6.194, "c": 3.851}, "sites": [["Fe", "2a", 0, 0, 0], ["Te", "4g", 0.2258, 0.362, 0]], "relaxed_in": "OFR2", "starting_structure": "a calculated one from the Materials Project", "before_relaxation": {"space_group": "Pnnm", "cell": {"a": 5.244, "b": 6.243, "c": 3.874}, "sites": [["Fe", "2a", 0, 0, 0], ["Te", "4g", 0.2243, 0.3628, 0]]}}, "values": {"volume_Å3_per_atom": 20.69, "density_g_per_cm3": 8.32, "formation_energy_eV_per_atom": -0.219, "band_gap_eV": 0.28, "least_direct_gap_eV": 0.79, "magnetic_order": "none"}, "notes_on_the_results": {"notes": ["Relaxed FeTe₂: space group Pnnm, 6 atoms in the primitive cell, 20.69 Å³ per atom, 8.32 g/cm³", "Neighbours: Fe has 6 Te (2 at 2.53 and 4 at 2.54 Å) [FeTe₆ octahedron, angles 82 to 98°]. Te has 3 Fe (1 at 2.53 and 2 at 2.54 Å) and 1 Te at 2.91 Å. The shortest Fe–Fe distance is 3.85 Å.", "Formation energy: −0.219 eV per atom, from ferromagnetic bcc Fe (space group Im-3m) and trigonal Te (space group P3_121).", "Magnetism: no moments. No lower state came from starting with parallel or opposed spins.", "Band gap (OFR2): 0.28 eV, indirect, from a point near k = (0.29, 0, 0) to the zone-boundary point k = (0, 0.5, 0.5). The least direct gap is 0.79 eV, at a point near k = (0.19, 0, 0). Spin–orbit coupling, which is left out, may narrow or close this gap. In our tests on 257 tellurides, pooled over methods from PBE and r²SCAN to hybrids and G₀W₀, it took 0.2 eV off the gap in the median, and up to 0.6. Here k is in the reciprocal axes of the conventional cell."]}, "run_times": {"this_calculation": ["The learned potential PET-OMat, first guess at the structure, which DFT may not use (6 atoms): 9 s on 4 vCPUs (AMD EPYC).", "VASP, OFR2 single point, 10 runs (6 atoms): from 90 s (72 k-points, light settings) to 4.9 min (168 k-points, spin-polarised, light settings) on 4 vCPUs (AMD EPYC), summing to 32 min.", "VASP, OFR2 single point, 3 runs (12 atoms, spin-polarised, light settings): from 3.4 min (90 k-points) to 7.2 min (96 k-points) on 16 vCPUs, summing to 15 min.", "The learned potential PET-OMat, finite-difference Hessian to precondition DFT's relaxation (6 atoms): 9 s on 4 vCPUs (Intel Xeon).", "VASP, OFR2 relaxation (6 atoms, 72 k-points, 4 steps): 2.4 min on 16 vCPUs (AMD EPYC).", "VASP, OFR2 single point with band energies (6 atoms, 160 k-points, bands at 230 k-points): 2.6 min on 16 vCPUs (AMD EPYC).", "Together these used 7.6 vCPU-hours."]}}